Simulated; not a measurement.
{"fragment": "Ir(PF3)4", "formula": "IrP4F12", "face": "Ir(111)", "about": "Part of a network of reactions for the thermal atomic layer deposition of Ir on itself. The slab was cut from the crystal at rev-vdW-DF2's lattice (a = 3.859 Å), and is 11.1 Å thick, with its lowest 67% of atoms held. In rev-vdW-DF2's tests of this slab with Cl, CO and an adatom, a finer k-mesh than the energies' moved an energy of adsorption by up to 0.02 eV (1.0%), a wider cell (where the site was the same) by 0.05 eV (2.3%), and more held layers by 0.06 eV (2.9%), where the percentages are of those energies' mean size.", "method": "Plane-wave PAW DFT. rev-vdW-DF2 made the structures and vibrations, from starts that learned potentials proposed, and r²SCAN+rVV10, optB88-vdW and RPBE are single points on those structures. optB88-vdW is close kin to rev-vdW-DF2, so their agreement shows little, and RPBE has no dispersion, so it binds large fragments too weakly. A star marks what is adsorbed. Each fragment is alone in its cell on a clean face, where a film that grows is crowded and rough. Energies are electronic, with no zero-point energy unless they say so. The slab is Ir150, with its lowest 100 atoms held, in a cell of 1.61 nm² by 30 Å, with a dipole correction. Its k-mesh is 2×2 shifted for structures and 3×3 shifted for energies, which are extrapolated from a Gaussian smearing of 0.2 eV. Each energy had a search for lower electronic states. rev-vdW-DF2's also tested for a magnet, and the other methods have spin only where it found one. Free molecules and solids were relaxed in rev-vdW-DF2 too, in cells and meshes of their own, and each method has one cutoff for them and the slab. Atoms count as bonded within 1.22 times the sum of their covalent radii plus 0.1 Å, and hollows of different stacking aren't told apart. Wavenumbers are with the slab held still, so by the reduced mass the stretch of a bond to one of its atoms is too low, by up to about half where that atom is much the lighter.", "search": "The learned potential PET-MAD relaxed 112 starts, which were made by docking it at random sites. It then tried 96 changes to the lowest. Another learned potential relaxed 144 more starts. DFT relaxed 3 of the proposed structures.", "known_errors": ["Against 9 binding energies of H, O and small molecules on Ru, Rh and Ir, derived from measurements, the mean absolute error was 0.33 eV (29% of the mean size) in rev-vdW-DF2, 0.49 (43%) in r²SCAN+rVV10, 0.33 (29%) in optB88-vdW and 0.29 (25%) in RPBE. In rev-vdW-DF2, all of them were too strong. RPBE's error is mostly that of NH₃ and two alkanes, which it binds too weakly or not at all. In rev-vdW-DF2, 7 differences between them of over 0.2 eV (0.61 on average) were 25% off, and 100% had the right sign. So rev-vdW-DF2 missed our pass mark (0.2 eV and 25%, with differences under 50% off and 85% right in sign). Trends between faces are barely tested. No measured case had a halogen, a precursor or a large ligand, or was on Mo or a compound.", "In all 26 whole reactions that were checked against tabulated enthalpies (of metal halides, carbonyls and RuO₄), all four methods put the way from the gaseous precursor to the film too far uphill, by a mean 1.6 to 1.9 eV a molecule (47% to 57% of the mean size). Their spread doesn't show this error, and how it's shared among the steps is unknown.", "A random 75 early fragments were searched again, about three times as hard and from another seed. In rev-vdW-DF2 that found a state over 0.1 eV lower (3% of a mean formation energy) in 6 of them, by at most 0.8 eV. The larger ones among them had had about 50 to 65 starts on PET-MAD, where later ones have 112."], "first_starts_that_became_something_else_on_PET-MAD": {"Ir(PF3)3* + PF3*": 27, "Ir(PF2)2(PF3)2* + 2 F*": 17, "Ir(PF2)(PF3)2* + PF3* + F*": 17, "Ir(PF2)(PF3)2* + PF2* + 2 F*": 7, "others": 42}, "formation_energy_eV": {"reaction": "Ir(solid) + 12 HF(g) + 4 PH3(g) → Ir(PF3)4* + 12 H2(g)", "rev-vdW-DF2": -8.85, "r²SCAN+rVV10": -10.86, "optB88-vdW": -9.38, "RPBE": -4.32, "range": "6.54 eV, 78% of their mean size (2.01 eV without RPBE)", "signs": "agree"}, "in_rev-vdW-DF2": {"bonded": "Ir to 3 Ir; F to 1 Ir (×3); P to 1 Ir (×3)", "bonds_to_the_slab_Å": {"Ir1–Ir(s)": [2.77, 2.77, 2.77], "F2–Ir(s)": [2.3], "P3–Ir(s)": [2.31], "P7–Ir(s)": [2.31], "F8–Ir(s)": [2.3], "F10–Ir(s)": [2.3], "P11–Ir(s)": [2.31]}, "own_bonds_Å": {"Ir1–P3": 2.36, "F2–P3": 1.71, "P3–F4": 1.59, "P3–F5": 1.59, "Ir1–P7": 2.36, "F6–P7": 1.59, "P7–F8": 1.71, "P7–F9": 1.59, "Ir1–P11": 2.36, "F10–P11": 1.71, "P11–F12": 1.59, "P11–F13": 1.59, "Ir1–P15": 2.2, "F14–P15": 1.57, "P15–F16": 1.57, "P15–F17": 1.57}, "bader_charge_e": -0.31, "bader_charges_e": {"Ir1": -0.25, "F2": -0.75, "P3": 2.24, "F4": -0.79, "F5": -0.79, "F6": -0.79, "P7": 2.24, "F8": -0.75, "F9": -0.79, "F10": -0.75, "P11": 2.24, "F12": -0.79, "F13": -0.79, "F14": -0.78, "P15": 2.52, "F16": -0.78, "F17": -0.78}, "work_function_eV": {"clean": 5.75, "with_it": 5.87}, "d_band_centre_of_the_bonded_atoms_when_clean_eV": -2.13, "largest_move_of_a_slab_atom_Å": 0.28, "wavenumbers_cm-1": "44 51 51 51 56 56 85 86 100 106 107 111 153 161 162 163 180 181 191 191 206 223 223 241 241 243 254 327 328 329 372 372 396 396 396 495 496 500 504 504 505 527 752 752 765 803 811 811 858 868 869", "poses_and_their_eV_above_it_on_the_structures_mesh": [["Ir to 3 Ir; F to 1 Ir (×3); P to 1 Ir (×3)", 0.0], ["no bond to the slab", 1.25]], "structure_Å": "Ir1 0.00 0.00 2.45; F2 -2.93 2.82 2.22; P3 -1.72 1.62 2.42; F4 -0.86 2.75 3.15; F5 -2.64 1.00 3.56; F6 -1.94 -2.13 3.15; P7 -0.54 -2.30 2.42; F8 -0.96 -3.95 2.23; F9 0.46 -2.79 3.56; F10 3.90 1.13 2.23; P11 2.26 0.68 2.42; F12 2.81 -0.63 3.16; F13 2.18 1.79 3.56; F14 -0.13 1.36 5.42; P15 0.00 0.00 4.65; F16 1.24 -0.57 5.42; F17 -1.11 -0.80 5.41; Ir(s) -0.04 -1.69 0.26; Ir(s) -1.44 0.88 0.25; Ir(s) 1.48 0.81 0.26; Ir(s) -2.76 3.21 -0.04; Ir(s) -1.40 -4.00 -0.03; Ir(s) 4.15 0.79 -0.04"}, "doubts": ["Some of these results are doubtful; see the notes after them."], "notes_on_the_results": {"doubts": ["In DFT 1 of its 3 starts didn't stay whole, and the lowest of those became Ir(PF2)(PF3)2* + PF3* + F*, so this minimum may be a high and short-lived one, whose energy is no guide to how strongly the face binds it."]}, "run_times": ["a search for a fragment's poses with the learned potential PET-MAD (167 atoms): 2,857 s on 16 vCPUs (AMD EPYC).", "relaxations with a learned potential, and not DFT (167 atoms): 28 s on one shared H100.", "rev-vdW-DF2 relaxation of a slab, 4 runs (150 to 167 atoms): 177 to 2,237 s each on 16 vCPUs (AMD EPYC).", "a run of the DFT code that needed more memory, 2 runs (150 to 167 atoms): 260 to 311 s each on 16 vCPUs (AMD EPYC).", "rev-vdW-DF2 single point on a slab, with a search for lower electronic states, 2 runs (150 to 167 atoms): 916 to 962 s each on 32 vCPUs (AMD EPYC, Intel Xeon).", "r²SCAN+rVV10 single point on a slab, with a search for lower electronic states, 2 runs (150 to 167 atoms): 475 to 925 s each on 16 vCPUs (AMD EPYC, Intel Xeon).", "optB88-vdW single point on a slab, with a search for lower electronic states, 2 runs (150 to 167 atoms): 189 to 308 s each on 16 vCPUs (AMD EPYC).", "RPBE single point on a slab, with a search for lower electronic states, 2 runs (150 to 167 atoms): 123 to 293 s each on 16 vCPUs (AMD EPYC).", "rev-vdW-DF2 single point on a slab, with a search for lower electronic states (150 atoms): 111 s on 16 vCPUs (AMD EPYC).", "rev-vdW-DF2 force constants of an adsorbate by finite differences in the DFT code, 3 runs (167 atoms): 1,314 to 2,409 s each on 16 vCPUs (AMD EPYC, Intel Xeon)."]}